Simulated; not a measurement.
{"material": "SrZr₀.₂₅Ti₀.₇₅O₃/AgNb₀.₅Sb₀.₅O₃ on AgNb₀.₅Sb₀.₅O₃(001)", "family": "junctions of perovskite oxides", "design": {"substrate": "AgNb0.5Sb0.5O3", "face": "001", "first": "SrZr0.25Ti0.75O3", "second": "AgNb0.5Sb0.5O3"}, "junction": "SrZr₀.₂₅Ti₀.₇₅O₃/AgNb₀.₅Sb₀.₅O₃ on AgNb₀.₅Sb₀.₅O₃(001)", "structure": "perovskite", "substrate": "AgNb₀.₅Sb₀.₅O₃", "face": "(001)", "method": {"program": "dft", "version": "0.2.0 for most permittivities and relaxations of superlattices", "settings": "PAW at 520 eV. Each layer is relaxed in r²SCAN as a strained bulk crystal. Its band edges are those of a dielectric-dependent hybrid, which is PBE0 with its share of exact exchange set once to the inverse of the layer's electronic permittivity in r²SCAN. r²SCAN adds the shifts from a finer k-mesh and from spin–orbit coupling. The potentials at the atoms of an r²SCAN superlattice line up the two layers, whose middles are held while the interfaces relax, and the barriers are the mean of its two interfaces'."}, "check_against_measurements": {"summary": "The barrier for holes was compared with five measured junctions (Schafranek et al., 2011; Treske et al., 2015; Baniecki et al., 2017; Kim et al., 2019; Hoffmann et al., 2026), which are too few for a verdict. Two of the five are photoemission values that their authors think 0.3 and 0.4 eV too small, and two more junctions were left out since laboratories disagree. Its mean error was 0.58 eV in a value, more than the measured values' mean size of 0.34 eV, and 0.43 eV in a change between two junctions, which beats predicting no change (0.73 eV) only through one of the five. Two barriers calculated as 1.1 eV were measured as 0.16 and 0.30 eV, and one calculated as −0.54 eV as 0.15 eV. HSE06, which hadn't been chosen beforehand, did better on the same five, with 0.37 eV in a value and 0.16 eV in a change. The barrier for electrons did worse than predicting no change, with a mean error of 1.2 eV on six junctions, whose values were derived from valence offsets and gaps, or from tunnelling fits that their authors call underestimates (Kim et al., 2017 and 2019; Cho et al., 2021). Alloys and the gaps are unchecked.", "properties": {"barrier for holes": {"bar": "missed, with too few cases, an error in a change of 0.43 eV, against a bar of 0.35 and 0.73 for predicting no change, and an error in a value of 0.58 eV, against a bar of 0.17", "least_change_taken_as_resolved": "0.75 eV"}}, "failed": {"barrier for electrons": "an error in a change of 0.83 eV, against a bar of 0.13 and 0.27 for predicting no change"}}, "warnings": "An alloy is one small ordered cell, the interfaces are undoped, and the atoms don't vibrate. Whether a layer could be grown, or would relax its strain, separate or take another structure, is untested. Each bulk layer keeps a centre of inversion, so a ferroelectric is calculated unpolarised. The superlattice's free planes can polarise. In five junctions with a titanate, barring their moves in the plane changed the r²SCAN line-up by up to 0.05 eV. Relaxed in the DFT code's r²SCAN, eleven alloys' lattice constants lay from 0.1% below to 0.8% above the interpolated ones, so an alloy's strains can be out by that much. Two B cations in equal amounts are in rock-salt order, whose gap may be far from a random alloy's. The layers share an AO plane at one interface and a BO₂ plane at the other, and the barriers are the mean of the two. Those planes leave no charge even where the cations' valences differ, so any electron gas is left out.", "definitions": "The barrier for electrons is the second layer's conduction edge less the first's, and that for holes is the first's valence edge less the second's. Of the four methods, the last is the result, and the only one that the check against measurements speaks of. The substrate only sets the lattice in the plane. Strain is positive under tension, against a lattice that in an alloy is interpolated linearly between calculated ones.", "barriers_from_the_first_layer_into_the_second_eV": {"r²SCAN": {"electrons": 0.331, "holes": -0.503}, "HSE06": {"electrons": 0.161, "holes": -0.314}, "dielectric-dependent hybrid": {"electrons": 0.163, "holes": -0.438}, "that hybrid with spin–orbit coupling": {"electrons": 0.166, "holes": -0.479}}, "calculated_alignment": "staggered (type II)", "layers": [{"material": "SrZr₀.₂₅Ti₀.₇₅O₃", "is_an_ordered_model_of_an_alloy": true, "strains_along_the_cell_vectors_in_the_plane_percent": [-1.04, -1.04], "principal_strains_in_the_plane_percent": [-1.04, -1.04], "strain_along_the_growth_percent": 1.33, "mean_bonds_A": {"Zr–O": 2.068, "Ti–O": 1.962}, "mean_B_O_B_angles_degrees": {"in the plane": 164.8, "across the plane": 180.0}, "electronic_permittivity_r2scan": 5.23, "share_of_exact_exchange": 0.191, "orbitals_of_the_edges_r2scan": {"valence": {"O 2p": 0.995}, "conduction": {"Ti 3d": 0.998}}, "gap_eV": {"r²SCAN": 2.434, "HSE06": 3.524, "dielectric-dependent hybrid": 3.725, "that hybrid with spin–orbit coupling": 3.718}, "structure_before_relaxing_A": {"symbols": ["O", "O", "O", "O", "O", "O", "O", "O", "O", "O", "O", "O", "Zr", "Ti", "Ti", "Ti", "Sr", "Sr", "Sr", "Sr"], "cell": [[5.538, 0.0, 0.0], [0.0, 5.538, 0.0], [0.0, 0.0, 7.963627]], "positions": [[1.24605, 1.52295, -0.199089], [4.01505, 1.24605, 0.199089], [1.52295, 4.29195, -0.199089], [4.29195, 4.01505, 0.199089], [0.276902, 0.0, 1.990907], [2.492098, 2.769, 1.990907], [1.24605, 1.52295, 4.180903], [4.01505, 1.24605, 3.782724], [1.52295, 4.29195, 4.180903], [4.29195, 4.01505, 3.782724], [-0.276902, 0.0, 5.97272], [3.045902, 2.769, 5.97272], [0.0, 0.0, 0.0], [2.769, 2.769, 0.0], [0.0, 0.0, 3.981813], [2.769, 2.769, 3.981813], [2.769, 0.0, 1.990907], [0.0, 2.769, 1.990907], [2.769, 0.0, 5.97272], [0.0, 2.769, 5.97272]]}, "structure_after_relaxing_A": {"symbols": ["O", "O", "O", "O", "O", "O", "O", "O", "O", "O", "O", "O", "Zr", "Ti", "Ti", "Ti", "Sr", "Sr", "Sr", "Sr"], "cell": [[5.538, 0.0, 0.0], [0.0, 5.538, 0.0], [-4.9e-05, 0.000117, 8.019448]], "positions": [[1.145095, 1.717707, 8.019814], [3.820416, 1.145146, -0.000332], [1.717536, 4.392971, 8.019781], [4.392857, 3.820411, -0.000366], [-0.000672, 3e-06, 2.074112], [2.769598, 2.768845, 2.026865], [1.469176, 1.301135, 4.009281], [4.236891, 1.469253, 4.010193], [1.30106, 4.068865, 4.009255], [4.068776, 4.236983, 4.010167], [5.538623, 0.000114, 5.945336], [2.768353, 2.769272, 5.992583], [-0.0, 0.0, 0.0], [2.769, 2.769, 0.0], [-2.4e-05, 5.9e-05, 4.009724], [2.768976, 2.769059, 4.009724], [2.769067, 0.0, 2.080801], [-0.000102, 2.76896, 2.080781], [2.768885, 0.000117, 5.938647], [5.4e-05, 2.769157, 5.938667]]}}, {"material": "AgNb₀.₅Sb₀.₅O₃", "is_an_ordered_model_of_an_alloy": true, "strains_along_the_cell_vectors_in_the_plane_percent": [0.0, 0.0], "principal_strains_in_the_plane_percent": [-0.0, -0.0], "strain_along_the_growth_percent": -0.15, "mean_bonds_A": {"Nb–O": 1.992, "Sb–O": 1.983}, "mean_B_O_B_angles_degrees": {"in the plane": 159.9, "across the plane": 159.7}, "electronic_permittivity_r2scan": 5.58, "share_of_exact_exchange": 0.179, "orbitals_of_the_edges_r2scan": {"valence": {"O 2p": 0.4, "Ag 4d": 0.593}, "conduction": {"O 2s": 0.148, "O 2p": 0.154, "Nb 4d": 0.425, "Sb 5s": 0.255, "Ag 4d": 0.009}}, "gap_eV": {"r²SCAN": 2.262, "HSE06": 3.371, "dielectric-dependent hybrid": 3.45, "that hybrid with spin–orbit coupling": 3.405}, "structure_before_relaxing_A": {"symbols": ["O", "O", "O", "O", "O", "O", "O", "O", "O", "O", "O", "O", "Nb", "Sb", "Sb", "Nb", "Ag", "Ag", "Ag", "Ag"], "cell": [[5.538, 0.0, 0.0], [0.0, 5.538, 0.0], [0.0, 0.0, 7.832]], "positions": [[1.24605, 1.52295, -0.195798], [4.01505, 1.24605, 0.195798], [1.52295, 4.29195, -0.195798], [4.29195, 4.01505, 0.195798], [0.276903, 0.0, 1.958], [2.492097, 2.769, 1.958], [1.52295, 1.24605, 4.111798], [4.29195, 1.52295, 3.720202], [1.24605, 4.01505, 4.111798], [4.01505, 4.29195, 3.720202], [-0.276903, 0.0, 5.874], [3.045903, 2.769, 5.874], [0.0, 0.0, 0.0], [2.769, 2.769, 0.0], [0.0, 0.0, 3.916], [2.769, 2.769, 3.916], [2.769, 0.0, 1.958], [0.0, 2.769, 1.958], [2.769, 0.0, 5.874], [0.0, 2.769, 5.874]]}, "structure_after_relaxing_A": {"symbols": ["O", "O", "O", "O", "O", "O", "O", "O", "O", "O", "O", "O", "Nb", "Sb", "Sb", "Nb", "Ag", "Ag", "Ag", "Ag"], "cell": [[5.538, 0.0, 0.0], [0.0, 5.538, 0.0], [0.000484, 0.099369, 7.819885]], "positions": [[1.214702, 1.658966, 7.574256], [3.975342, 1.213865, 0.246432], [1.563142, 4.423504, 7.573454], [4.323782, 3.978403, 0.24563], [0.349492, 0.023445, 1.959479], [2.41975, 2.79524, 1.950464], [1.555024, 1.259088, 4.155573], [4.3319, 1.604819, 3.663511], [1.206584, 4.03255, 4.156374], [3.98346, 4.378281, 3.664313], [5.188992, 0.075924, 5.860406], [3.118734, 2.842129, 5.869422], [0.0, 0.0, 0.0], [2.769, 2.769, -0.0], [0.000242, 0.049685, 3.909943], [2.769242, 2.818685, 3.909943], [2.766289, 0.033722, 1.963857], [0.002953, 2.784962, 1.946086], [2.772195, 0.065647, 5.856028], [-0.002469, 2.852407, 5.8738]]}}], "superlattice": {"thicknesses_A": {"AgNb₀.₅Sb₀.₅O₃": 21.5, "SrZr₀.₂₅Ti₀.₇₅O₃": 26.1}, "atoms_held": [1, 3, 6, 8, 11, 14, 17, 20, 23, 26, 29, 31, 34, 36, 39, 42, 45, 48, 51, 53, 56, 59, 63, 66, 70, 73, 76, 79, 82, 85, 89, 92, 95, 98, 102, 105, 108, 111, 115, 118], "structure_before_relaxing_A": {"symbols": ["O", "O", "O", "O", "O", "O", "O", "O", "O", "O", "O", "O", "O", "O", "O", "O", "O", "O", "O", "O", "O", "O", "O", "O", "O", "O", "O", "O", "O", "O", "O", "O", "O", "Nb", "Nb", "Nb", "Sb", "Sb", "Sb", "Sb", "Sb", "Nb", "Nb", "Nb", "Ag", "Ag", "Ag", "Ag", "Ag", "Ag", "Ag", "Ag", "Ag", "Ag", "Ag", "O", "O", "O", "O", "O", "O", "O", "O", "O", "O", "O", "O", "O", "O", "O", "O", "O", "O", "O", "O", "O", "O", "O", "O", "O", "O", "O", "O", "O", "O", "O", "O", "O", "O", "O", "O", "O", "O", "O", "Zr", "Zr", "Zr", "Ti", "Ti", "Ti", "Ti", "Ti", "Ti", "Ti", "Ti", "Ti", "Ti", "Sr", "Sr", "Sr", "Sr", "Sr", "Sr", "Sr", "Sr", "Sr", "Sr", "Sr", "Sr", "Sr"], "cell": [[5.538, 0.0, 0.0], [0.0, 5.538, 0.0], [0.001172, 0.273645, 47.56789]], "positions": [[1.21539, 1.833242, 47.32226], [1.214702, 1.658966, 7.574256], [1.215186, 1.758335, 15.394141], [3.975826, 1.313234, 8.066317], [3.97631, 1.412603, 15.886202], [1.56383, 4.59778, 47.321458], [1.563142, 4.423504, 7.573454], [1.563626, 4.522873, 15.393339], [4.324266, 4.077772, 8.065515], [4.32475, 4.177141, 15.8854], [0.349492, 0.023445, 1.959479], [0.349976, 0.122814, 9.779364], [0.35046, 0.222183, 17.599249], [2.41975, 2.79524, 1.950464], [2.420234, 2.894609, 9.770349], [2.420718, 2.993978, 17.590234], [1.555024, 1.259088, 4.155573], [1.555508, 1.358457, 11.975458], [1.555992, 1.457826, 19.795343], [4.3319, 1.604819, 3.663511], [4.332384, 1.704188, 11.483396], [4.332868, 1.803557, 19.303281], [1.206584, 4.03255, 4.156374], [1.207068, 4.131919, 11.976259], [1.207552, 4.231288, 19.796144], [3.98346, 4.378281, 3.664313], [3.983944, 4.47765, 11.484198], [3.984428, 4.577019, 19.304083], [5.188992, 0.075924, 5.860406], [5.189476, 0.175293, 13.680291], [3.118734, 2.842129, 5.869422], [3.119218, 2.941498, 13.689307], [3.119702, 3.040867, 21.509192], [0.0, -0.0, -0.0], [0.000484, 0.099369, 7.819885], [0.000968, 0.198738, 15.63977], [2.769484, 2.868369, 7.819885], [2.769968, 2.967738, 15.63977], [0.000242, 0.049685, 3.909943], [0.000726, 0.149054, 11.729828], [0.00121, 0.248423, 19.549713], [2.769242, 2.818685, 3.909943], [2.769726, 2.918054, 11.729828], [2.77021, 3.017423, 19.549713], [2.766289, 0.033722, 1.963857], [2.766773, 0.133091, 9.783742], [2.767257, 0.23246, 17.603627], [0.002953, 2.784962, 1.946086], [0.003437, 2.884331, 9.765971], [0.003921, 2.9837, 17.585856], [2.772195, 0.065647, 5.856028], [2.772679, 0.165016, 13.675913], [5.535531, 2.852407, 5.8738], [5.536015, 2.951776, 13.693685], [5.536499, 3.051145, 21.51357], [1.146462, 1.990884, 23.509912], [1.146413, 1.991001, 31.52936], [1.146364, 1.991118, 39.548808], [3.821734, 1.41844, 23.509214], [3.821685, 1.418557, 31.528662], [3.821636, 1.418674, 39.54811], [3.821587, 1.418791, 47.567558], [1.718903, 4.666148, 23.509879], [1.718854, 4.666265, 31.529327], [1.718805, 4.666382, 39.548775], [4.394175, 4.093705, 23.50918], [4.394126, 4.093822, 31.528628], [4.394077, 4.093939, 39.548076], [4.394028, 4.094056, 47.567524], [0.000646, 0.273297, 25.583658], [5.538597, 0.273414, 33.603106], [5.538548, 0.273531, 41.622554], [2.770916, 3.042139, 25.536411], [2.770867, 3.042256, 33.555859], [2.770818, 3.042373, 41.575307], [1.470494, 1.574429, 27.518827], [1.470445, 1.574546, 35.538275], [1.470396, 1.574663, 43.557723], [4.238209, 1.742547, 27.519739], [4.23816, 1.742664, 35.539187], [4.238111, 1.742781, 43.558635], [1.302378, 4.342159, 27.518801], [1.302329, 4.342276, 35.538249], [1.30228, 4.342393, 43.557697], [4.070094, 4.510277, 27.519713], [4.070045, 4.510394, 35.539161], [4.069996, 4.510511, 43.558609], [0.00199, 0.273291, 21.435434], [0.001941, 0.273408, 29.454882], [0.001892, 0.273525, 37.47433], [0.001843, 0.273642, 45.493778], [2.769671, 3.042566, 29.502129], [2.769622, 3.042683, 37.521577], [2.769573, 3.0428, 45.541025], [0.001318, 0.273294, 23.509546], [0.001269, 0.273411, 31.528994], [0.00122, 0.273528, 39.548442], [2.770318, 3.042294, 23.509546], [2.770269, 3.042411, 31.528994], [2.77022, 3.042528, 39.548442], [2.769, 2.769, -0.0], [0.001294, 0.273353, 27.51927], [0.001245, 0.27347, 35.538718], [0.001196, 0.273587, 43.558166], [2.770294, 3.042353, 27.51927], [2.770245, 3.04247, 35.538718], [2.770196, 3.042587, 43.558166], [2.770385, 0.273294, 25.590347], [2.770336, 0.273411, 33.609795], [2.770287, 0.273528, 41.629243], [0.001216, 3.042254, 25.590327], [0.001167, 3.042371, 33.609775], [0.001118, 3.042488, 41.629223], [2.770252, 0.273294, 21.428745], [2.770203, 0.273411, 29.448193], [2.770154, 0.273528, 37.467641], [2.770105, 0.273645, 45.487089], [0.001372, 3.042451, 29.448213], [0.001323, 3.042568, 37.467661], [0.001274, 3.042685, 45.487109]]}, "structure_after_relaxing_A": {"symbols": ["O", "O", "O", "O", "O", "O", "O", "O", "O", "O", "O", "O", "O", "O", "O", "O", "O", "O", "O", "O", "O", "O", "O", "O", "O", "O", "O", "O", "O", "O", "O", "O", "O", "Nb", "Nb", "Nb", "Sb", "Sb", "Sb", "Sb", "Sb", "Nb", "Nb", "Nb", "Ag", "Ag", "Ag", "Ag", "Ag", "Ag", "Ag", "Ag", "Ag", "Ag", "Ag", "O", "O", "O", "O", "O", "O", "O", "O", "O", "O", "O", "O", "O", "O", "O", "O", "O", "O", "O", "O", "O", "O", "O", "O", "O", "O", "O", "O", "O", "O", "O", "O", "O", "O", "O", "O", "O", "O", "O", "Zr", "Zr", "Zr", "Ti", "Ti", "Ti", "Ti", "Ti", "Ti", "Ti", "Ti", "Ti", "Ti", "Sr", "Sr", "Sr", "Sr", "Sr", "Sr", "Sr", "Sr", "Sr", "Sr", "Sr", "Sr", "Sr"], "cell": [[5.538, 0.0, 0.0], [0.0, 5.538, 0.0], [0.001172, 0.273645, 47.56789]], "positions": [[1.263228, 1.732918, 47.295753], [1.214702, 1.658966, 7.574256], [1.210414, 1.770492, 15.40736], [3.975826, 1.313234, 8.066317], [3.975487, 1.411652, 15.883845], [1.499843, 4.48827, 47.281668], [1.563142, 4.423504, 7.573454], [1.573549, 4.539998, 15.371643], [4.324266, 4.077772, 8.065515], [4.346753, 4.170521, 15.856712], [0.32011, -0.028015, 1.950658], [0.349976, 0.122814, 9.779364], [0.334381, 0.188, 17.585559], [2.491139, 2.770565, 1.914314], [2.420234, 2.894609, 9.770349], [2.442944, 3.0619, 17.57712], [1.578025, 1.226109, 4.106391], [1.555508, 1.358457, 11.975458], [1.6151, 1.43409, 19.710111], [4.367747, 1.623335, 3.627443], [4.332384, 1.704188, 11.483396], [4.37084, 1.852961, 19.319086], [1.182513, 4.001727, 4.116411], [1.207068, 4.131919, 11.976259], [1.216226, 4.253081, 19.846293], [3.955445, 4.401663, 3.6408], [3.983944, 4.47765, 11.484198], [3.933287, 4.676361, 19.416814], [5.193163, 0.073099, 5.853099], [5.189476, 0.175293, 13.680291], [3.107726, 2.834833, 5.859536], [3.119218, 2.941498, 13.689307], [3.011247, 3.015053, 21.489217], [-0.00179, 0.060774, 0.02559], [0.000484, 0.099369, 7.819885], [0.002308, 0.200177, 15.61829], [2.769484, 2.868369, 7.819885], [2.773793, 2.976394, 15.643411], [-0.005804, 0.045122, 3.910566], [0.000726, 0.149054, 11.729828], [0.021487, 0.265306, 19.510806], [2.76383, 2.815594, 3.864665], [2.769726, 2.918054, 11.729828], [2.787166, 3.027965, 19.58549], [2.78939, 0.064746, 1.881766], [2.766773, 0.133091, 9.783742], [2.775429, 0.229965, 17.573136], [0.006771, 2.809007, 1.863344], [0.003437, 2.884331, 9.765971], [0.026353, 2.999901, 17.584476], [2.767773, 0.06181, 5.8469], [2.772679, 0.165016, 13.675913], [5.525308, 2.843204, 5.862394], [5.536015, 2.951776, 13.693685], [5.540579, 3.070186, 21.672896], [1.203893, 1.954841, 23.462737], [1.146413, 1.991001, 31.52936], [1.139896, 1.995419, 39.538026], [3.840572, 1.444962, 23.697176], [3.821685, 1.418557, 31.528662], [3.825798, 1.424488, 39.580079], [3.992638, 1.455021, 47.599458], [1.684863, 4.6424, 23.525446], [1.718854, 4.666265, 31.529327], [1.722214, 4.672582, 39.535487], [4.314381, 4.1788, 23.708746], [4.394126, 4.093822, 31.528628], [4.388374, 4.099496, 39.57758], [4.287878, 4.217117, 47.583002], [0.107509, 0.326274, 25.606465], [5.538597, 0.273414, 33.603106], [5.612356, 0.251641, 41.644726], [2.665133, 3.037938, 25.574661], [2.770867, 3.042256, 33.555859], [2.700542, 3.034796, 41.587683], [1.469681, 1.597932, 27.602013], [1.470445, 1.574546, 35.538275], [1.422656, 1.58345, 43.651104], [4.223478, 1.748559, 27.506262], [4.23816, 1.742664, 35.539187], [4.204937, 1.68251, 43.502067], [1.314199, 4.363096, 27.574563], [1.302329, 4.342276, 35.538249], [1.335645, 4.355008, 43.657498], [4.091179, 4.507516, 27.488484], [4.070045, 4.510394, 35.539161], [4.099461, 4.457244, 43.507965], [-0.208976, 0.345974, 21.450675], [-0.034615, 0.283773, 29.462748], [0.001892, 0.273525, 37.47433], [-0.159634, 0.237381, 45.554997], [2.801956, 3.059483, 29.517182], [2.769622, 3.042683, 37.521577], [2.916761, 2.998746, 45.534208], [0.002568, 0.270059, 23.511163], [0.001269, 0.273411, 31.528994], [0.000964, 0.275847, 39.558407], [2.782672, 3.020391, 23.641827], [2.770269, 3.042411, 31.528994], [2.757615, 3.047957, 39.560359], [2.747635, 2.858092, -0.010372], [0.00666, 0.210134, 27.520509], [0.001245, 0.27347, 35.538718], [-0.010828, 0.33266, 43.583912], [2.766494, 2.97422, 27.567162], [2.770245, 3.04247, 35.538718], [2.7717, 3.102605, 43.582192], [2.769883, 0.217253, 25.622478], [2.770336, 0.273411, 33.609795], [2.760575, 0.293715, 41.644096], [0.010774, 3.002028, 25.602226], [0.001167, 3.042371, 33.609775], [0.002074, 3.061106, 41.644248], [2.778591, 0.253094, 21.609918], [2.779405, 0.242304, 29.460769], [2.770154, 0.273528, 37.467641], [2.765125, 0.333332, 45.512685], [-0.00442, 3.017925, 29.457703], [0.001323, 3.042568, 37.467661], [-0.010312, 3.099704, 45.512198]]}}, "run_times": ["r²SCAN relaxation of a strained layer in the DFT code, 4 runs (20 atoms): 46 to 101 s each on 16 vCPUs (Intel Xeon).", "r²SCAN bands and permittivity of a strained layer in the DFT code, 2 runs (20 atoms): 221 to 277 s each on 16 vCPUs (Intel Xeon).", "r²SCAN, HSE06, dielectric-dependent hybrid and spin–orbit levels of a strained layer in the DFT code, 2 runs (20 atoms): 160 to 244 s each on 16 vCPUs (AMD EPYC, Intel Xeon).", "r²SCAN relaxation of the superlattice (120 atoms): 499 s on 16 vCPUs (Intel Xeon)."]}